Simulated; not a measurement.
{"formula": "Ba12Sr3In", "space_group": "P4/mmm", "property": "Bader charges", "method": {"name": "r²SCAN, with Bader's analysis of the density", "program": "our DFT code", "known_error": "In our tests on over 100 crystals, our DFT code's and VASP's mean charges of an element differed by 0.01 e in the median, and by about 0.3 e at most, in perchlorates, where our DFT code's match a calculation with all the electrons."}, "notes": ["Sites are numbered by element in the order of the structure's list, and are given only where an element's atoms differ by 0.05 e or more.", "A Bader charge is not an oxidation state: in a salt it's usually smaller, and in an alloy it also counts how the atoms share the space.", "Our own script averages the atoms' charges, and gives any maximum of the density on a bond between two like atoms of a non-metal or metalloid to those atoms."], "caution": "Some of these results are doubtful; see the notes after them.", "structure": {"cell": {"a": 5.979, "c": 26.65}, "sites": [["Ba", "1a", 0, 0, 0], ["Ba", "1b", 0, 0, 0.5], ["Ba", "2g", 0, 0, 0.2704], ["Ba", "4i", 0, 0.5, 0.1342], ["Ba", "4i", 0, 0.5, 0.402], ["Sr", "1c", 0.5, 0.5, 0], ["Sr", "2h", 0.5, 0.5, 0.2675], ["In", "1d", 0.5, 0.5, 0.5]], "relaxed_in": "r²SCAN", "starting_structure": "a calculated one from the Alexandria database"}, "values": {"mean_charges_e": null}, "ground_state": {"method": "r²SCAN", "program": "our DFT code", "energy_above_hull_meV_per_atom": 42, "magnetic_order": "antiferromagnetic"}, "notes_on_the_results": {"notes": ["A run for this analysis departs from the ground state's: a moment differs by 0.37 μB. So one of the two isn't converged, or they are in different states. For that reason its figures, which follow, don't count as the crystal's values.", "Bader charges, in e, as each element's mean: Ba +0.34, Sr −0.64 and In −2.19.", "Where an element's atoms differ, their charges by site are: Ba1 +0.11, Ba2 +0.05, Ba3 +0.33, Ba4 +0.21, Ba5 +0.60, Sr1 −0.59 and Sr2 −0.66.", "The atoms' regions have mean volumes, in Å³, of: Ba 54.4, Sr 76.6 and In 69.8.", "The remaining notes are on the crystal's structure and ground state.", "DFT often gives a metal weak moments that the real one lacks, so this one's may not be real."]}, "run_times": {"this_property": ["Our DFT code, r²SCAN single point with Bader charges, 2 runs (32 atoms, 81 k-points, spin-polarised): 10 to 28 min each on 16 vCPUs (AMD EPYC)."]}}